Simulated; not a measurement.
{"material": "Pb in Ag", "family": "solutes and stacking faults in silver and gold", "design": {"metal": "Ag", "solute": "Pb"}, "subject": "A solute's effect on the intrinsic stacking fault of an fcc metal", "method": "The DFT code: r²SCAN with PAW at 420 eV and Gaussian smearing of 0.2 eV, extrapolated to none. Periodic stacks of six close-packed layers of four atoms, with and without an intrinsic fault, have their atoms relaxed in a fixed cell, on a mesh of 15×15×5 k-points, or 17×17×6 in Cu. A solute's volume comes from the stress in a cube of 108 atoms, which the learned potential PET-OMat relaxes first. It has 6×6×6 k-points, or 3×3×3 where a solute off centre leaves too little symmetry, which moved three solutes' volumes by 0.3 to 0.8 Å³. Solutes from Ti to Co, Nb to Ru and Ta to Os are given a starting spin. If PET-OMat finds that a rattle lowers any stack with the solute, all four start from its rattled minima. Those stacks, and the ones with spin in Ag or Au, have 11×11×4 k-points, or 13×13×5 in Cu.", "check_against_measurements": {"summary": "Six pure metals' faults were compared with the medians of electron microscopy's values (among them Cockayne 1971, Stobbs 1971, Jenkins 1972, Carter 1977, Mills 1989 and Balk 2001), and the ratio between two of them was about 30% off. Five solutes' slopes were 1.6 mJ/m² off for each at.%, against 2.7 for predicting no change: Sn in Ag (Ruff 1967), and in Cu, where ours were all steeper, Al (Carter 1977 and others), Mn (Phil. Mag. A 56, 161, 1987), Zn (Howie 1961) and Ge (J. Phys. Soc. Japan 18 Suppl. II, 118, 1963), the last two being single alloys of 8 to 10 at.% that we set against other studies' pure Cu. A sixth, Mg in Al (Kritzinger 1967), whose measured change is within its own error, was missed by 36. Those slopes took the pure metal as the zero. After tests in thicker stacks the third layer replaced it, and the same five are then 0.95 mJ/m² off, which is no fresh test. Differences between solutes were tested only within Cu, while nothing checks a solute in Au or the added volume.", "properties": {"slope of the stacking-fault energy": {"bar": "missed, with an error of 1.6 mJ/m² on five solutes in Cu and Ag, which is just at the bar and beats the 2.7 of predicting no change, though counting an imprecise measurement in Al would make both about 15, and the slope's zero has since been changed", "least_change_taken_as_resolved": "2.4 mJ/m² per at.%"}}}, "limits": "All is at 0 K. The solute takes the place of a metal atom and lies at random, so it doesn't gather at the fault, and whether it would dissolve or precipitate isn't tested. Each solute has six images of itself two bond lengths away in its layer, with their spins parallel. The third layer is the slope's zero, which leaves out whatever the solute does from afar, as by swelling the lattice. For six solutes in Cu, five of them picked since their third layer lay far from the pure metal's value, stacks of twelve layers gave slopes within 1.0 mJ/m² of these with their own farthest layer as the zero, and within 2.6 with the pure metal as the zero. All four slopes that were checked in Cu were 0.4 to 1.2 mJ/m² too negative, so the sign of a slope smaller than that is unsure. A solute with spin starts from one state in each cell, and no lower one is sought. In the DFT code, another start lowered the unrelaxed stack with the solute beside the fault by 0.04 to 0.06 eV for Ti in Ag, by 0.02 for V in Au, and by under 0.01 for six other pairs. There 0.01 eV is 0.4 mJ/m² in the slope, so the sign of Ti's in Ag is unsure.", "values": [{"property": "volume that one dissolved atom adds", "value": 10.377, "unit": "Å³"}, {"property": "stacking-fault energy of the pure metal", "value": 18.212, "unit": "mJ/m²"}, {"property": "slope of the stacking-fault energy", "value": -1.489, "unit": "mJ/m² per at.%"}], "report": "Ag is fcc here, with a = 4.105 Å and a bulk modulus of 102 GPa.\nIn the grain, Pb (in place of one Ag, 12 neighbours at 2.98 Å and the next at 4.11) changes the volume by +10.38 Å³, or +60% of one Ag atom's. The learned potential PET-OMat relaxed that cell, and r²SCAN's forces on it were too small to ask for a further step.\nAt 0 K, the intrinsic stacking fault of pure Ag costs 18.2 mJ/m². With Pb as a quarter of the first, second or third layer from the fault, it costs 6.1, 11.0 or 17.9. In so thin a stack the solute's images can shift all three alike, so the third is taken as the zero. A random solution has the first two's differences from it on both sides of the fault, so each at.% changes the fault's energy by -1.49 mJ/m².", "cells": [{"cell": "clean grain", "dft_version": "0.2.0", "k_mesh": [6, 6, 6], "energy_eV": -821225.5032094361, "stress_GPa": [[0.0319, -0.0, 0.0], [-0.0, 0.0319, -0.0], [0.0, -0.0, 0.0319]], "total_site_moment_bohr_magnetons": 0.0, "start_made_by": "the ideal lattice", "start_angstrom": {"symbols": ["Ag", "Ag", "Ag", "Ag", "Ag", "Ag", "Ag", "Ag", "Ag", "Ag", "Ag", "Ag", "Ag", "Ag", "Ag", "Ag", "Ag", "Ag", "Ag", "Ag", "Ag", "Ag", "Ag", "Ag", "Ag", "Ag", "Ag", "Ag", "Ag", "Ag", "Ag", "Ag", "Ag", "Ag", "Ag", "Ag", "Ag", "Ag", "Ag", "Ag", "Ag", "Ag", "Ag", "Ag", "Ag", "Ag", "Ag", "Ag", "Ag", "Ag", "Ag", "Ag", "Ag", "Ag", "Ag", "Ag", "Ag", "Ag", "Ag", "Ag", "Ag", "Ag", "Ag", "Ag", "Ag", "Ag", "Ag", "Ag", "Ag", "Ag", "Ag", "Ag", "Ag", "Ag", "Ag", "Ag", "Ag", "Ag", "Ag", "Ag", "Ag", "Ag", "Ag", "Ag", "Ag", "Ag", "Ag", "Ag", "Ag", "Ag", "Ag", "Ag", "Ag", "Ag", "Ag", "Ag", "Ag", "Ag", "Ag", "Ag", "Ag", "Ag", "Ag", "Ag", "Ag", "Ag", "Ag", "Ag"], "cell": [[12.3144, 0.0, 0.0], [0.0, 12.3144, 0.0], [0.0, 0.0, 12.3144]], "positions": [[0.0, 0.0, 0.0], [0.0, 2.0524, 2.0524], [2.0524, 0.0, 2.0524], [2.0524, 2.0524, 0.0], [0.0, 0.0, 4.1048], [0.0, 2.0524, 6.1572], [2.0524, 0.0, 6.1572], [2.0524, 2.0524, 4.1048], [0.0, 0.0, 8.2096], [0.0, 2.0524, 10.262], [2.0524, 0.0, 10.262], [2.0524, 2.0524, 8.2096], [0.0, 4.1048, 0.0], [0.0, 6.1572, 2.0524], [2.0524, 4.1048, 2.0524], [2.0524, 6.1572, 0.0], [0.0, 4.1048, 4.1048], [0.0, 6.1572, 6.1572], [2.0524, 4.1048, 6.1572], [2.0524, 6.1572, 4.1048], [0.0, 4.1048, 8.2096], [0.0, 6.1572, 10.262], [2.0524, 4.1048, 10.262], [2.0524, 6.1572, 8.2096], [0.0, 8.2096, 0.0], [0.0, 10.262, 2.0524], [2.0524, 8.2096, 2.0524], [2.0524, 10.262, 0.0], [0.0, 8.2096, 4.1048], [0.0, 10.262, 6.1572], [2.0524, 8.2096, 6.1572], [2.0524, 10.262, 4.1048], [0.0, 8.2096, 8.2096], [0.0, 10.262, 10.262], [2.0524, 8.2096, 10.262], [2.0524, 10.262, 8.2096], [4.1048, 0.0, 0.0], [4.1048, 2.0524, 2.0524], [6.1572, 0.0, 2.0524], [6.1572, 2.0524, 0.0], [4.1048, 0.0, 4.1048], [4.1048, 2.0524, 6.1572], [6.1572, 0.0, 6.1572], [6.1572, 2.0524, 4.1048], [4.1048, 0.0, 8.2096], [4.1048, 2.0524, 10.262], [6.1572, 0.0, 10.262], [6.1572, 2.0524, 8.2096], [4.1048, 4.1048, 0.0], [4.1048, 6.1572, 2.0524], [6.1572, 4.1048, 2.0524], [6.1572, 6.1572, 0.0], [4.1048, 4.1048, 4.1048], [4.1048, 6.1572, 6.1572], [6.1572, 4.1048, 6.1572], [6.1572, 6.1572, 4.1048], [4.1048, 4.1048, 8.2096], [4.1048, 6.1572, 10.262], [6.1572, 4.1048, 10.262], [6.1572, 6.1572, 8.2096], [4.1048, 8.2096, 0.0], [4.1048, 10.262, 2.0524], [6.1572, 8.2096, 2.0524], [6.1572, 10.262, 0.0], [4.1048, 8.2096, 4.1048], [4.1048, 10.262, 6.1572], [6.1572, 8.2096, 6.1572], [6.1572, 10.262, 4.1048], [4.1048, 8.2096, 8.2096], [4.1048, 10.262, 10.262], [6.1572, 8.2096, 10.262], [6.1572, 10.262, 8.2096], [8.2096, 0.0, 0.0], [8.2096, 2.0524, 2.0524], [10.262, 0.0, 2.0524], [10.262, 2.0524, 0.0], [8.2096, 0.0, 4.1048], [8.2096, 2.0524, 6.1572], [10.262, 0.0, 6.1572], [10.262, 2.0524, 4.1048], [8.2096, 0.0, 8.2096], [8.2096, 2.0524, 10.262], [10.262, 0.0, 10.262], [10.262, 2.0524, 8.2096], [8.2096, 4.1048, 0.0], [8.2096, 6.1572, 2.0524], [10.262, 4.1048, 2.0524], [10.262, 6.1572, 0.0], [8.2096, 4.1048, 4.1048], [8.2096, 6.1572, 6.1572], [10.262, 4.1048, 6.1572], [10.262, 6.1572, 4.1048], [8.2096, 4.1048, 8.2096], [8.2096, 6.1572, 10.262], [10.262, 4.1048, 10.262], [10.262, 6.1572, 8.2096], [8.2096, 8.2096, 0.0], [8.2096, 10.262, 2.0524], [10.262, 8.2096, 2.0524], [10.262, 10.262, 0.0], [8.2096, 8.2096, 4.1048], [8.2096, 10.262, 6.1572], [10.262, 8.2096, 6.1572], [10.262, 10.262, 4.1048], [8.2096, 8.2096, 8.2096], [8.2096, 10.262, 10.262], [10.262, 8.2096, 10.262], [10.262, 10.262, 8.2096]]}, "relaxed_by_dft_angstrom": {"symbols": ["Ag", "Ag", "Ag", "Ag", "Ag", "Ag", "Ag", "Ag", "Ag", "Ag", "Ag", "Ag", "Ag", "Ag", "Ag", "Ag", "Ag", "Ag", "Ag", "Ag", "Ag", "Ag", "Ag", "Ag", "Ag", "Ag", "Ag", "Ag", "Ag", "Ag", "Ag", "Ag", "Ag", "Ag", "Ag", "Ag", "Ag", "Ag", "Ag", "Ag", "Ag", "Ag", "Ag", "Ag", "Ag", "Ag", "Ag", "Ag", "Ag", "Ag", "Ag", "Ag", "Ag", "Ag", "Ag", "Ag", "Ag", "Ag", "Ag", "Ag", "Ag", "Ag", "Ag", "Ag", "Ag", "Ag", "Ag", "Ag", "Ag", "Ag", "Ag", "Ag", "Ag", "Ag", "Ag", "Ag", "Ag", "Ag", "Ag", "Ag", "Ag", "Ag", "Ag", "Ag", "Ag", "Ag", "Ag", "Ag", "Ag", "Ag", "Ag", "Ag", "Ag", "Ag", "Ag", "Ag", "Ag", "Ag", "Ag", "Ag", "Ag", "Ag", "Ag", "Ag", "Ag", "Ag", "Ag", "Ag"], "cell": [[12.3144, 0.0, 0.0], [0.0, 12.3144, 0.0], [0.0, 0.0, 12.3144]], "positions": [[0.0, 0.0, 0.0], [0.0, 2.0524, 2.0524], [2.0524, 0.0, 2.0524], [2.0524, 2.0524, 0.0], [0.0, 0.0, 4.1048], [0.0, 2.0524, 6.1572], [2.0524, 0.0, 6.1572], [2.0524, 2.0524, 4.1048], [0.0, 0.0, 8.2096], [0.0, 2.0524, 10.262], [2.0524, 0.0, 10.262], [2.0524, 2.0524, 8.2096], [0.0, 4.1048, 0.0], [0.0, 6.1572, 2.0524], [2.0524, 4.1048, 2.0524], [2.0524, 6.1572, 0.0], [0.0, 4.1048, 4.1048], [0.0, 6.1572, 6.1572], [2.0524, 4.1048, 6.1572], [2.0524, 6.1572, 4.1048], [0.0, 4.1048, 8.2096], [0.0, 6.1572, 10.262], [2.0524, 4.1048, 10.262], [2.0524, 6.1572, 8.2096], [0.0, 8.2096, 0.0], [0.0, 10.262, 2.0524], [2.0524, 8.2096, 2.0524], [2.0524, 10.262, 0.0], [0.0, 8.2096, 4.1048], [0.0, 10.262, 6.1572], [2.0524, 8.2096, 6.1572], [2.0524, 10.262, 4.1048], [0.0, 8.2096, 8.2096], [0.0, 10.262, 10.262], [2.0524, 8.2096, 10.262], [2.0524, 10.262, 8.2096], [4.1048, 0.0, 0.0], [4.1048, 2.0524, 2.0524], [6.1572, 0.0, 2.0524], [6.1572, 2.0524, 0.0], [4.1048, 0.0, 4.1048], [4.1048, 2.0524, 6.1572], [6.1572, 0.0, 6.1572], [6.1572, 2.0524, 4.1048], [4.1048, 0.0, 8.2096], [4.1048, 2.0524, 10.262], [6.1572, 0.0, 10.262], [6.1572, 2.0524, 8.2096], [4.1048, 4.1048, 0.0], [4.1048, 6.1572, 2.0524], [6.1572, 4.1048, 2.0524], [6.1572, 6.1572, 0.0], [4.1048, 4.1048, 4.1048], [4.1048, 6.1572, 6.1572], [6.1572, 4.1048, 6.1572], [6.1572, 6.1572, 4.1048], [4.1048, 4.1048, 8.2096], [4.1048, 6.1572, 10.262], [6.1572, 4.1048, 10.262], [6.1572, 6.1572, 8.2096], [4.1048, 8.2096, 0.0], [4.1048, 10.262, 2.0524], [6.1572, 8.2096, 2.0524], [6.1572, 10.262, 0.0], [4.1048, 8.2096, 4.1048], [4.1048, 10.262, 6.1572], [6.1572, 8.2096, 6.1572], [6.1572, 10.262, 4.1048], [4.1048, 8.2096, 8.2096], [4.1048, 10.262, 10.262], [6.1572, 8.2096, 10.262], [6.1572, 10.262, 8.2096], [8.2096, 0.0, 0.0], [8.2096, 2.0524, 2.0524], [10.262, 0.0, 2.0524], [10.262, 2.0524, 0.0], [8.2096, 0.0, 4.1048], [8.2096, 2.0524, 6.1572], [10.262, 0.0, 6.1572], [10.262, 2.0524, 4.1048], [8.2096, 0.0, 8.2096], [8.2096, 2.0524, 10.262], [10.262, 0.0, 10.262], [10.262, 2.0524, 8.2096], [8.2096, 4.1048, 0.0], [8.2096, 6.1572, 2.0524], [10.262, 4.1048, 2.0524], [10.262, 6.1572, 0.0], [8.2096, 4.1048, 4.1048], [8.2096, 6.1572, 6.1572], [10.262, 4.1048, 6.1572], [10.262, 6.1572, 4.1048], [8.2096, 4.1048, 8.2096], [8.2096, 6.1572, 10.262], [10.262, 4.1048, 10.262], [10.262, 6.1572, 8.2096], [8.2096, 8.2096, 0.0], [8.2096, 10.262, 2.0524], [10.262, 8.2096, 2.0524], [10.262, 10.262, 0.0], [8.2096, 8.2096, 4.1048], [8.2096, 10.262, 6.1572], [10.262, 8.2096, 6.1572], [10.262, 10.262, 4.1048], [8.2096, 8.2096, 8.2096], [8.2096, 10.262, 10.262], [10.262, 8.2096, 10.262], [10.262, 10.262, 8.2096]]}}, {"cell": "grain with one Pb", "site": "in place of one Ag, 12 neighbours at 2.98 Å and the next at 4.11", "energy_from_the_grain_eV": 0.0, "k_mesh": [6, 6, 6], "energy_eV": -825541.9837181929, "stress_GPa": [[-0.536, -0.0, -0.0], [-0.0, -0.536, -0.0], [-0.0, -0.0, -0.536]], "total_site_moment_bohr_magnetons": 0.0, "start_made_by": "relaxation in the learned potential PET-OMat", "start_angstrom": {"symbols": ["Pb", "Ag", "Ag", "Ag", "Ag", "Ag", "Ag", "Ag", "Ag", "Ag", "Ag", "Ag", "Ag", "Ag", "Ag", "Ag", "Ag", "Ag", "Ag", "Ag", "Ag", "Ag", "Ag", "Ag", "Ag", "Ag", "Ag", "Ag", "Ag", "Ag", "Ag", "Ag", "Ag", "Ag", "Ag", "Ag", "Ag", "Ag", "Ag", "Ag", "Ag", "Ag", "Ag", "Ag", "Ag", "Ag", "Ag", "Ag", "Ag", "Ag", "Ag", "Ag", "Ag", "Ag", "Ag", "Ag", "Ag", "Ag", "Ag", "Ag", "Ag", "Ag", "Ag", "Ag", "Ag", "Ag", "Ag", "Ag", "Ag", "Ag", "Ag", "Ag", "Ag", "Ag", "Ag", "Ag", "Ag", "Ag", "Ag", "Ag", "Ag", "Ag", "Ag", "Ag", "Ag", "Ag", "Ag", "Ag", "Ag", "Ag", "Ag", "Ag", "Ag", "Ag", "Ag", "Ag", "Ag", "Ag", "Ag", "Ag", "Ag", "Ag", "Ag", "Ag", "Ag", "Ag", "Ag", "Ag"], "cell": [[12.3144, 0.0, 0.0], [0.0, 12.3144, 0.0], [0.0, 0.0, 12.3144]], "positions": [[0.001141, 0.002503, 0.005775], [0.001141, 2.111554, 2.114826], [2.110192, 0.002503, 2.114826], [2.110192, 2.111554, 0.005775], [0.001141, 0.002503, 4.119237], [0.001141, 2.05765, 6.162975], [2.056289, 0.002503, 6.162975], [2.062691, 2.064053, 4.125194], [0.001141, 0.002503, 8.206713], [0.001141, 2.111554, 10.211124], [2.110192, 0.002503, 10.211124], [2.062691, 2.064053, 8.200756], [0.001141, 4.115965, 0.005775], [0.001141, 6.159703, 2.060922], [2.062691, 4.121922, 2.067325], [2.056289, 6.159703, 0.005775], [0.001141, 4.123933, 4.127205], [0.001141, 6.159703, 6.162975], [2.058371, 4.112047, 6.162975], [2.058371, 6.159703, 4.115319], [0.001141, 4.123933, 8.198746], [0.001141, 6.159703, 10.265028], [2.062691, 4.121922, 10.258625], [2.058371, 6.159703, 8.210631], [0.001141, 8.203441, 0.005775], [0.001141, 10.207853, 2.114826], [2.062691, 8.197485, 2.067325], [2.110192, 10.207853, 0.005775], [0.001141, 8.195474, 4.127205], [0.001141, 10.261756, 6.162975], [2.058371, 8.207359, 6.162975], [2.062691, 10.255353, 4.125194], [0.001141, 8.195474, 8.198746], [0.001141, 10.207853, 10.211124], [2.062691, 8.197485, 10.258625], [2.062691, 10.255353, 8.200756], [4.114604, 0.002503, 0.005775], [4.12056, 2.064053, 2.067325], [6.158341, 0.002503, 2.060922], [6.158341, 2.05765, 0.005775], [4.122571, 0.002503, 4.127205], [4.110685, 2.059733, 6.162975], [6.158341, 0.002503, 6.162975], [6.158341, 2.059733, 4.115319], [4.122571, 0.002503, 8.198746], [4.12056, 2.064053, 10.258625], [6.158341, 0.002503, 10.265028], [6.158341, 2.059733, 8.210631], [4.122571, 4.123933, 0.005775], [4.110685, 6.159703, 2.063005], [6.158341, 4.112047, 2.063005], [6.158341, 6.159703, 0.005775], [4.110291, 4.111652, 4.114924], [4.10907, 6.159703, 6.162975], [6.158341, 4.110432, 6.162975], [6.158341, 6.159703, 4.113704], [4.110291, 4.111652, 8.211026], [4.110685, 6.159703, 10.262946], [6.158341, 4.112047, 10.262946], [6.158341, 6.159703, 8.212247], [4.122571, 8.195474, 0.005775], [4.12056, 10.255353, 2.067325], [6.158341, 8.207359, 2.063005], [6.158341, 10.261756, 0.005775], [4.110291, 8.207754, 4.114924], [4.110685, 10.259674, 6.162975], [6.158341, 8.208975, 6.162975], [6.158341, 10.259674, 4.115319], [4.110291, 8.207754, 8.211026], [4.12056, 10.255353, 10.258625], [6.158341, 8.207359, 10.262946], [6.158341, 10.259674, 8.210631], [8.202079, 0.002503, 0.005775], [8.196123, 2.064053, 2.067325], [10.206491, 0.002503, 2.114826], [10.206491, 2.111554, 0.005775], [8.194112, 0.002503, 4.127205], [8.205998, 2.059733, 6.162975], [10.260394, 0.002503, 6.162975], [10.253992, 2.064053, 4.125194], [8.194112, 0.002503, 8.198746], [8.196123, 2.064053, 10.258625], [10.206491, 0.002503, 10.211124], [10.253992, 2.064053, 8.200756], [8.194112, 4.123933, 0.005775], [8.205998, 6.159703, 2.063005], [10.253992, 4.121922, 2.067325], [10.260394, 6.159703, 0.005775], [8.206392, 4.111652, 4.114924], [8.207613, 6.159703, 6.162975], [10.258312, 4.112047, 6.162975], [10.258312, 6.159703, 4.115319], [8.206392, 4.111652, 8.211026], [8.205998, 6.159703, 10.262946], [10.253992, 4.121922, 10.258625], [10.258312, 6.159703, 8.210631], [8.194112, 8.195474, 0.005775], [8.196123, 10.255353, 2.067325], [10.253992, 8.197485, 2.067325], [10.206491, 10.207853, 0.005775], [8.206392, 8.207754, 4.114924], [8.205998, 10.259674, 6.162975], [10.258312, 8.207359, 6.162975], [10.253992, 10.255353, 4.125194], [8.206392, 8.207754, 8.211026], [8.196123, 10.255353, 10.258625], [10.253992, 8.197485, 10.258625], [10.253992, 10.255353, 8.200756]]}, "relaxed_by_dft_angstrom": {"symbols": ["Pb", "Ag", "Ag", "Ag", "Ag", "Ag", "Ag", "Ag", "Ag", "Ag", "Ag", "Ag", "Ag", "Ag", "Ag", "Ag", "Ag", "Ag", "Ag", "Ag", "Ag", "Ag", "Ag", "Ag", "Ag", "Ag", "Ag", "Ag", "Ag", "Ag", "Ag", "Ag", "Ag", "Ag", "Ag", "Ag", "Ag", "Ag", "Ag", "Ag", "Ag", "Ag", "Ag", "Ag", "Ag", "Ag", "Ag", "Ag", "Ag", "Ag", "Ag", "Ag", "Ag", "Ag", "Ag", "Ag", "Ag", "Ag", "Ag", "Ag", "Ag", "Ag", "Ag", "Ag", "Ag", "Ag", "Ag", "Ag", "Ag", "Ag", "Ag", "Ag", "Ag", "Ag", "Ag", "Ag", "Ag", "Ag", "Ag", "Ag", "Ag", "Ag", "Ag", "Ag", "Ag", "Ag", "Ag", "Ag", "Ag", "Ag", "Ag", "Ag", "Ag", "Ag", "Ag", "Ag", "Ag", "Ag", "Ag", "Ag", "Ag", "Ag", "Ag", "Ag", "Ag", "Ag", "Ag", "Ag"], "cell": [[12.3144, 0.0, 0.0], [0.0, 12.3144, 0.0], [0.0, 0.0, 12.3144]], "positions": [[0.001141, 0.002503, 0.005775], [0.001141, 2.111554, 2.114826], [2.110192, 0.002503, 2.114826], [2.110192, 2.111554, 0.005775], [0.001141, 0.002503, 4.119237], [0.001141, 2.05765, 6.162975], [2.056288, 0.002503, 6.162975], [2.062691, 2.064053, 4.125194], [0.001141, 0.002503, 8.206713], [0.001141, 2.111554, 10.211124], [2.110192, 0.002503, 10.211124], [2.062691, 2.064053, 8.200756], [0.001141, 4.115965, 0.005775], [0.001141, 6.159703, 2.060922], [2.062691, 4.121922, 2.067325], [2.056288, 6.159703, 0.005775], [0.001141, 4.123933, 4.127205], [0.001141, 6.159703, 6.162975], [2.058371, 4.112047, 6.162975], [2.058371, 6.159703, 4.115319], [0.001141, 4.123933, 8.198746], [0.001141, 6.159703, 10.265028], [2.062691, 4.121922, 10.258625], [2.058371, 6.159703, 8.210631], [0.001141, 8.203441, 0.005775], [0.001141, 10.207852, 2.114826], [2.062691, 8.197484, 2.067325], [2.110192, 10.207852, 0.005775], [0.001141, 8.195474, 4.127205], [0.001141, 10.261756, 6.162975], [2.058371, 8.207359, 6.162975], [2.062691, 10.255353, 4.125194], [0.001141, 8.195474, 8.198746], [0.001141, 10.207852, 10.211124], [2.062691, 8.197484, 10.258625], [2.062691, 10.255353, 8.200756], [4.114603, 0.002503, 0.005775], [4.12056, 2.064053, 2.067325], [6.158341, 0.002503, 2.060922], [6.158341, 2.05765, 0.005775], [4.122571, 0.002503, 4.127205], [4.110685, 2.059733, 6.162975], [6.158341, 0.002503, 6.162975], [6.158341, 2.059733, 4.115319], [4.122571, 0.002503, 8.198746], [4.12056, 2.064053, 10.258625], [6.158341, 0.002503, 10.265028], [6.158341, 2.059733, 8.210631], [4.122571, 4.123933, 0.005775], [4.110685, 6.159703, 2.063005], [6.158341, 4.112047, 2.063005], [6.158341, 6.159703, 0.005775], [4.110291, 4.111652, 4.114924], [4.10907, 6.159703, 6.162975], [6.158341, 4.110432, 6.162975], [6.158341, 6.159703, 4.113704], [4.110291, 4.111652, 8.211026], [4.110685, 6.159703, 10.262946], [6.158341, 4.112047, 10.262946], [6.158341, 6.159703, 8.212247], [4.122571, 8.195474, 0.005775], [4.12056, 10.255353, 2.067325], [6.158341, 8.207359, 2.063005], [6.158341, 10.261756, 0.005775], [4.110291, 8.207754, 4.114924], [4.110685, 10.259674, 6.162975], [6.158341, 8.208975, 6.162975], [6.158341, 10.259674, 4.115319], [4.110291, 8.207754, 8.211026], [4.12056, 10.255353, 10.258625], [6.158341, 8.207359, 10.262946], [6.158341, 10.259674, 8.210631], [8.202079, 0.002503, 0.005775], [8.196123, 2.064053, 2.067325], [10.206491, 0.002503, 2.114826], [10.206491, 2.111554, 0.005775], [8.194112, 0.002503, 4.127205], [8.205997, 2.059733, 6.162975], [10.260394, 0.002503, 6.162975], [10.253992, 2.064053, 4.125194], [8.194112, 0.002503, 8.198746], [8.196123, 2.064053, 10.258625], [10.206491, 0.002503, 10.211124], [10.253992, 2.064053, 8.200756], [8.194112, 4.123933, 0.005775], [8.205997, 6.159703, 2.063005], [10.253992, 4.121922, 2.067325], [10.260394, 6.159703, 0.005775], [8.206392, 4.111652, 4.114924], [8.207613, 6.159703, 6.162975], [10.258312, 4.112047, 6.162975], [10.258312, 6.159703, 4.115319], [8.206392, 4.111652, 8.211026], [8.205997, 6.159703, 10.262946], [10.253992, 4.121922, 10.258625], [10.258312, 6.159703, 8.210631], [8.194112, 8.195474, 0.005775], [8.196123, 10.255353, 2.067325], [10.253992, 8.197484, 2.067325], [10.206491, 10.207852, 0.005775], [8.206392, 8.207754, 4.114924], [8.205997, 10.259674, 6.162975], [10.258312, 8.207359, 6.162975], [10.253992, 10.255353, 4.125194], [8.206392, 8.207754, 8.211026], [8.196123, 10.255353, 10.258625], [10.253992, 8.197484, 10.258625], [10.253992, 10.255353, 8.200756]]}}, {"cell": "close-packed stack, pure, with no fault", "dft_version": "0.2.0", "k_mesh": [15, 15, 5], "energy_eV": -182494.56517566176, "stress_GPa": [[0.1023, 0.0, 0.0], [0.0, 0.1023, 0.0], [0.0, 0.0, -0.0302]], "total_site_moment_bohr_magnetons": 0.0, "start_made_by": "the ideal lattice", "start_angstrom": {"symbols": ["Ag", "Ag", "Ag", "Ag", "Ag", "Ag", "Ag", "Ag", "Ag", "Ag", "Ag", "Ag", "Ag", "Ag", "Ag", "Ag", "Ag", "Ag", "Ag", "Ag", "Ag", "Ag", "Ag", "Ag"], "cell": [[5.805347, -0.0, 0.0], [2.902673, 5.027578, 0.0], [0.0, 0.0, 14.220137]], "positions": [[0.0, 0.0, 0.0], [1.451337, 2.513789, 0.0], [2.902673, -0.0, 0.0], [4.35401, 2.513789, 0.0], [1.451337, 0.83793, 2.370023], [2.902673, 3.351718, 2.370023], [4.35401, 0.83793, 2.370023], [5.805347, 3.351718, 2.370023], [2.902673, 1.675859, 4.740046], [4.35401, 4.189648, 4.740046], [5.805347, 1.675859, 4.740046], [7.256683, 4.189648, 4.740046], [4.35401, 2.513789, 7.110069], [2.902673, 0.0, 7.110069], [1.451337, 2.513789, 7.110069], [-0.0, 0.0, 7.110069], [5.805347, 3.351718, 9.480091], [4.35401, 0.83793, 9.480091], [2.902673, 3.351718, 9.480091], [1.451337, 0.83793, 9.480091], [7.256683, 4.189648, 11.850114], [5.805347, 1.675859, 11.850114], [4.35401, 4.189648, 11.850114], [2.902673, 1.675859, 11.850114]]}, "relaxed_by_dft_angstrom": {"symbols": ["Ag", "Ag", "Ag", "Ag", "Ag", "Ag", "Ag", "Ag", "Ag", "Ag", "Ag", "Ag", "Ag", "Ag", "Ag", "Ag", "Ag", "Ag", "Ag", "Ag", "Ag", "Ag", "Ag", "Ag"], "cell": [[5.805347, 0.0, 0.0], [2.902673, 5.027578, 0.0], [0.0, 0.0, 14.220137]], "positions": [[-0.0, -0.0, 0.0], [1.451336, 2.513789, 0.0], [2.902674, -0.0, 0.0], [4.35401, 2.513789, 0.0], [1.451337, 0.837929, 2.370023], [2.902673, 3.351718, 2.370023], [4.35401, 0.837929, 2.370023], [5.805347, 3.351718, 2.370023], [2.902673, 1.675859, 4.740046], [4.35401, 4.189648, 4.740046], [5.805347, 1.675859, 4.740046], [7.256683, 4.189648, 4.740046], [4.35401, 2.513789, 7.110069], [2.902674, -0.0, 7.110069], [1.451336, 2.513789, 7.110069], [-0.0, -0.0, 7.110069], [5.805347, 3.351718, 9.480091], [4.35401, 0.837929, 9.480091], [2.902673, 3.351718, 9.480091], [1.451337, 0.837929, 9.480091], [7.256683, 4.189648, 11.850114], [5.805347, 1.675859, 11.850114], [4.35401, 4.189648, 11.850114], [2.902673, 1.675859, 11.850114]]}}, {"cell": "close-packed stack, pure, with a fault", "dft_version": "0.2.0", "k_mesh": [15, 15, 5], "energy_eV": -182494.53199913597, "stress_GPa": [[0.1084, -0.0008, 0.0215], [-0.0008, 0.1075, -0.0124], [0.0215, -0.0124, -0.2204]], "total_site_moment_bohr_magnetons": 0.0, "start_made_by": "the ideal lattice", "start_angstrom": {"symbols": ["Ag", "Ag", "Ag", "Ag", "Ag", "Ag", "Ag", "Ag", "Ag", "Ag", "Ag", "Ag", "Ag", "Ag", "Ag", "Ag", "Ag", "Ag", "Ag", "Ag", "Ag", "Ag", "Ag", "Ag"], "cell": [[5.805347, -0.0, 0.0], [2.902673, 5.027578, 0.0], [-1.451337, 0.83793, 14.220137]], "positions": [[0.0, 0.0, 0.0], [1.451337, 2.513789, 0.0], [2.902673, -0.0, 0.0], [4.35401, 2.513789, 0.0], [1.451337, 0.83793, 2.370023], [2.902673, 3.351718, 2.370023], [4.35401, 0.83793, 2.370023], [5.805347, 3.351718, 2.370023], [2.902673, 1.675859, 4.740046], [4.35401, 4.189648, 4.740046], [5.805347, 1.675859, 4.740046], [7.256683, 4.189648, 4.740046], [4.35401, 2.513789, 7.110069], [5.805347, 5.027578, 7.110069], [1.451337, 2.513789, 7.110069], [2.902673, 5.027578, 7.110069], [5.805347, 3.351718, 9.480091], [4.35401, 0.83793, 9.480091], [2.902673, 3.351718, 9.480091], [1.451337, 0.83793, 9.480091], [1.451337, 4.189648, 11.850114], [0.0, 1.675859, 11.850114], [4.35401, 4.189648, 11.850114], [2.902673, 1.675859, 11.850114]]}, "relaxed_by_dft_angstrom": {"symbols": ["Ag", "Ag", "Ag", "Ag", "Ag", "Ag", "Ag", "Ag", "Ag", "Ag", "Ag", "Ag", "Ag", "Ag", "Ag", "Ag", "Ag", "Ag", "Ag", "Ag", "Ag", "Ag", "Ag", "Ag"], "cell": [[5.805347, 0.0, 0.0], [2.902673, 5.027578, 0.0], [-1.451337, 0.83793, 14.220137]], "positions": [[-0.00011, 6.3e-05, 0.003446], [1.451227, 2.513852, 0.003446], [2.902564, 6.3e-05, 0.003446], [4.3539, 2.513852, 0.003446], [1.451288, 0.837958, 2.375123], [2.902624, 3.351747, 2.375123], [4.353961, 0.837958, 2.375123], [5.805298, 3.351747, 2.375123], [2.902654, 1.67587, 4.741737], [4.353991, 4.189659, 4.741737], [5.805328, 1.67587, 4.741737], [7.256664, 4.189659, 4.741737], [4.354029, 2.513778, 7.108378], [5.805366, 5.027567, 7.108378], [1.451356, 2.513778, 7.108378], [2.902692, 5.027567, 7.108378], [5.805396, 3.35169, 9.474992], [4.354059, 0.837901, 9.474992], [2.902722, 3.35169, 9.474992], [1.451386, 0.837901, 9.474992], [1.451446, 4.189585, 11.846668], [0.00011, 1.675796, 11.846668], [4.35412, 4.189585, 11.846668], [2.902783, 1.675796, 11.846668]]}}, {"cell": "close-packed stack, one Pb, with no fault", "k_mesh": [15, 15, 5], "energy_eV": -186810.9863250451, "stress_GPa": [[0.1129, -0.0, -0.0], [-0.0, 0.1129, 0.0], [-0.0, 0.0, -0.0689]], "total_site_moment_bohr_magnetons": 0.0, "start_made_by": "the ideal lattice", "start_angstrom": {"symbols": ["Pb", "Ag", "Ag", "Ag", "Ag", "Ag", "Ag", "Ag", "Ag", "Ag", "Ag", "Ag", "Ag", "Ag", "Ag", "Ag", "Ag", "Ag", "Ag", "Ag", "Ag", "Ag", "Ag", "Ag"], "cell": [[5.85343, 0.0, 0.0], [2.926715, 5.069219, 0.0], [0.0, 0.0, 14.337917]], "positions": [[0.0, 0.0, 0.0], [1.463357, 2.53461, 0.0], [2.926715, 0.0, 0.0], [4.390072, 2.53461, 0.0], [1.463357, 0.84487, 2.389653], [2.926715, 3.379479, 2.389653], [4.390072, 0.84487, 2.389653], [5.85343, 3.379479, 2.389653], [2.926715, 1.68974, 4.779306], [4.390072, 4.224349, 4.779306], [5.85343, 1.68974, 4.779306], [7.316787, 4.224349, 4.779306], [4.390072, 2.53461, 7.168958], [2.926715, 0.0, 7.168958], [1.463357, 2.53461, 7.168958], [-0.0, 0.0, 7.168958], [5.85343, 3.379479, 9.558611], [4.390072, 0.84487, 9.558611], [2.926715, 3.379479, 9.558611], [1.463357, 0.84487, 9.558611], [7.316787, 4.224349, 11.948264], [5.85343, 1.68974, 11.948264], [4.390072, 4.224349, 11.948264], [2.926715, 1.68974, 11.948264]]}, "relaxed_by_dft_angstrom": {"symbols": ["Pb", "Ag", "Ag", "Ag", "Ag", "Ag", "Ag", "Ag", "Ag", "Ag", "Ag", "Ag", "Ag", "Ag", "Ag", "Ag", "Ag", "Ag", "Ag", "Ag", "Ag", "Ag", "Ag", "Ag"], "cell": [[5.85343, 0.0, 0.0], [2.926715, 5.069219, 0.0], [0.0, 0.0, 14.337917]], "positions": [[-0.0, 0.0, -0.0], [1.463357, 2.53461, -0.0], [2.926715, 0.0, -0.0], [4.390072, 2.53461, -0.0], [1.488882, 0.859607, 2.481613], [2.926715, 3.350006, 2.481613], [4.364547, 0.859607, 2.481613], [5.85343, 3.379479, 2.420508], [2.926715, 1.68974, 4.83675], [4.392361, 4.223028, 4.810458], [5.85343, 1.692383, 4.810458], [7.314498, 4.223028, 4.810458], [4.390072, 2.53461, 7.168958], [2.926715, 0.0, 7.168958], [1.463357, 2.53461, 7.168958], [-0.0, 0.0, 7.168958], [5.85343, 3.379479, 9.501167], [4.387783, 0.846192, 9.527458], [2.926715, 3.376836, 9.527458], [1.465646, 0.846192, 9.527458], [7.291262, 4.209612, 11.856304], [5.85343, 1.719213, 11.856304], [4.415597, 4.209612, 11.856304], [2.926715, 1.68974, 11.917409]]}}, {"cell": "close-packed stack, one Pb in layer 1 from a fault", "k_mesh": [15, 15, 5], "energy_eV": -186810.97502066536, "stress_GPa": [[0.1435, -0.0031, 0.0072], [-0.0031, 0.14, -0.0041], [0.0072, -0.0041, -0.1191]], "total_site_moment_bohr_magnetons": 0.0, "start_made_by": "the ideal lattice", "start_angstrom": {"symbols": ["Pb", "Ag", "Ag", "Ag", "Ag", "Ag", "Ag", "Ag", "Ag", "Ag", "Ag", "Ag", "Ag", "Ag", "Ag", "Ag", "Ag", "Ag", "Ag", "Ag", "Ag", "Ag", "Ag", "Ag"], "cell": [[5.85343, 0.0, 0.0], [2.926715, 5.069219, 0.0], [-1.463357, 0.84487, 14.337917]], "positions": [[0.0, 0.0, 0.0], [1.463357, 2.53461, 0.0], [2.926715, 0.0, 0.0], [4.390072, 2.53461, 0.0], [1.463357, 0.84487, 2.389653], [2.926715, 3.379479, 2.389653], [4.390072, 0.84487, 2.389653], [5.85343, 3.379479, 2.389653], [2.926715, 1.68974, 4.779306], [4.390072, 4.224349, 4.779306], [5.85343, 1.68974, 4.779306], [7.316787, 4.224349, 4.779306], [4.390072, 2.53461, 7.168958], [5.85343, 5.069219, 7.168958], [1.463357, 2.53461, 7.168958], [2.926715, 5.069219, 7.168958], [5.85343, 3.379479, 9.558611], [4.390072, 0.84487, 9.558611], [2.926715, 3.379479, 9.558611], [1.463357, 0.84487, 9.558611], [1.463357, 4.224349, 11.948264], [0.0, 1.68974, 11.948264], [4.390072, 4.224349, 11.948264], [2.926715, 1.68974, 11.948264]]}, "relaxed_by_dft_angstrom": {"symbols": ["Pb", "Ag", "Ag", "Ag", "Ag", "Ag", "Ag", "Ag", "Ag", "Ag", "Ag", "Ag", "Ag", "Ag", "Ag", "Ag", "Ag", "Ag", "Ag", "Ag", "Ag", "Ag", "Ag", "Ag"], "cell": [[5.85343, 0.0, 0.0], [2.926715, 5.069219, 0.0], [-1.463357, 0.84487, 14.337917]], "positions": [[-0.000253, 0.000146, 0.002725], [1.471048, 2.530169, 0.000833], [2.926768, 0.008585, 0.00237], [4.382664, 2.530271, 0.00237], [1.487748, 0.858953, 2.4842], [2.926713, 3.351315, 2.4842], [4.366203, 0.858651, 2.484707], [5.853966, 3.37917, 2.407639], [2.926648, 1.689778, 4.837427], [4.394999, 4.221505, 4.806557], [5.853707, 1.695167, 4.807825], [7.312225, 4.221395, 4.807825], [4.392422, 2.535585, 7.169822], [5.85376, 5.066696, 7.169822], [1.460812, 2.536079, 7.17265], [2.926201, 5.069516, 7.160635], [5.846839, 3.383285, 9.523558], [4.39074, 0.844485, 9.521427], [2.932845, 3.384193, 9.519537], [1.46234, 0.837204, 9.519537], [1.463539, 4.198686, 11.855719], [0.022316, 1.702414, 11.855719], [4.389617, 4.224612, 11.927548], [2.904148, 1.702769, 11.854519]]}}, {"cell": "close-packed stack, one Pb in layer 2 from a fault", "k_mesh": [15, 15, 5], "energy_eV": -186810.9659677041, "stress_GPa": [[0.1458, -0.0045, 0.0063], [-0.0045, 0.1405, -0.0037], [0.0063, -0.0037, -0.1788]], "total_site_moment_bohr_magnetons": 0.0, "start_made_by": "the ideal lattice", "start_angstrom": {"symbols": ["Ag", "Ag", "Ag", "Ag", "Pb", "Ag", "Ag", "Ag", "Ag", "Ag", "Ag", "Ag", "Ag", "Ag", "Ag", "Ag", "Ag", "Ag", "Ag", "Ag", "Ag", "Ag", "Ag", "Ag"], "cell": [[5.85343, 0.0, 0.0], [2.926715, 5.069219, 0.0], [-1.463357, 0.84487, 14.337917]], "positions": [[0.0, 0.0, 0.0], [1.463357, 2.53461, 0.0], [2.926715, 0.0, 0.0], [4.390072, 2.53461, 0.0], [1.463357, 0.84487, 2.389653], [2.926715, 3.379479, 2.389653], [4.390072, 0.84487, 2.389653], [5.85343, 3.379479, 2.389653], [2.926715, 1.68974, 4.779306], [4.390072, 4.224349, 4.779306], [5.85343, 1.68974, 4.779306], [7.316787, 4.224349, 4.779306], [4.390072, 2.53461, 7.168958], [5.85343, 5.069219, 7.168958], [1.463357, 2.53461, 7.168958], [2.926715, 5.069219, 7.168958], [5.85343, 3.379479, 9.558611], [4.390072, 0.84487, 9.558611], [2.926715, 3.379479, 9.558611], [1.463357, 0.84487, 9.558611], [1.463357, 4.224349, 11.948264], [0.0, 1.68974, 11.948264], [4.390072, 4.224349, 11.948264], [2.926715, 1.68974, 11.948264]]}, "relaxed_by_dft_angstrom": {"symbols": ["Ag", "Ag", "Ag", "Ag", "Pb", "Ag", "Ag", "Ag", "Ag", "Ag", "Ag", "Ag", "Ag", "Ag", "Ag", "Ag", "Ag", "Ag", "Ag", "Ag", "Ag", "Ag", "Ag", "Ag"], "cell": [[5.85343, 0.0, 0.0], [2.926715, 5.069219, 0.0], [-1.463357, 0.84487, 14.337917]], "positions": [[-0.024048, -0.013395, -0.08408], [1.462934, 2.562133, -0.08408], [2.950137, -0.013523, -0.084894], [4.389964, 2.534672, -0.028194], [1.463533, 0.844769, 2.393599], [2.927253, 3.379169, 2.392681], [4.390157, 0.845316, 2.392292], [5.853086, 3.379183, 2.392292], [2.951896, 1.704199, 4.869207], [4.39014, 4.195312, 4.869207], [5.828307, 1.704244, 4.868757], [7.316742, 4.224375, 4.805801], [4.390577, 2.534318, 7.223028], [5.85695, 5.067187, 7.196376], [1.463142, 2.538168, 7.194827], [2.923525, 5.067626, 7.194827], [5.855988, 3.380011, 9.557971], [4.390891, 0.842389, 9.557971], [2.924074, 3.381004, 9.55497], [1.462584, 0.845316, 9.550009], [1.468593, 4.221326, 11.912947], [0.000681, 1.689347, 11.9159], [4.384958, 4.222279, 11.908877], [2.925951, 1.695204, 11.908877]]}}, {"cell": "close-packed stack, one Pb in layer 3 from a fault", "k_mesh": [15, 15, 5], "energy_eV": -186810.95325644308, "stress_GPa": [[0.1278, -0.0034, 0.006], [-0.0034, 0.1239, -0.0035], [0.006, -0.0035, -0.2412]], "total_site_moment_bohr_magnetons": 0.0, "start_made_by": "the ideal lattice", "start_angstrom": {"symbols": ["Ag", "Ag", "Ag", "Ag", "Ag", "Ag", "Ag", "Ag", "Pb", "Ag", "Ag", "Ag", "Ag", "Ag", "Ag", "Ag", "Ag", "Ag", "Ag", "Ag", "Ag", "Ag", "Ag", "Ag"], "cell": [[5.85343, 0.0, 0.0], [2.926715, 5.069219, 0.0], [-1.463357, 0.84487, 14.337917]], "positions": [[0.0, 0.0, 0.0], [1.463357, 2.53461, 0.0], [2.926715, 0.0, 0.0], [4.390072, 2.53461, 0.0], [1.463357, 0.84487, 2.389653], [2.926715, 3.379479, 2.389653], [4.390072, 0.84487, 2.389653], [5.85343, 3.379479, 2.389653], [2.926715, 1.68974, 4.779306], [4.390072, 4.224349, 4.779306], [5.85343, 1.68974, 4.779306], [7.316787, 4.224349, 4.779306], [4.390072, 2.53461, 7.168958], [5.85343, 5.069219, 7.168958], [1.463357, 2.53461, 7.168958], [2.926715, 5.069219, 7.168958], [5.85343, 3.379479, 9.558611], [4.390072, 0.84487, 9.558611], [2.926715, 3.379479, 9.558611], [1.463357, 0.84487, 9.558611], [1.463357, 4.224349, 11.948264], [0.0, 1.68974, 11.948264], [4.390072, 4.224349, 11.948264], [2.926715, 1.68974, 11.948264]]}, "relaxed_by_dft_angstrom": {"symbols": ["Ag", "Ag", "Ag", "Ag", "Ag", "Ag", "Ag", "Ag", "Pb", "Ag", "Ag", "Ag", "Ag", "Ag", "Ag", "Ag", "Ag", "Ag", "Ag", "Ag", "Ag", "Ag", "Ag", "Ag"], "cell": [[5.85343, 0.0, 0.0], [2.926715, 5.069219, 0.0], [-1.463357, 0.84487, 14.337917]], "positions": [[-0.000948, 0.000547, -0.052095], [1.460945, 2.536002, -0.025665], [2.927546, -0.00234, -0.023693], [4.392514, 2.53506, -0.023693], [1.438144, 0.830665, 2.305224], [2.92641, 3.408417, 2.305224], [4.415068, 0.830438, 2.306401], [5.853463, 3.37946, 2.3675], [2.926582, 1.689817, 4.780765], [4.389982, 4.224401, 4.779872], [5.853413, 1.68983, 4.780627], [7.316701, 4.224319, 4.780627], [4.415312, 2.549252, 7.255817], [5.853369, 5.040039, 7.255817], [1.438423, 2.549005, 7.256307], [2.92697, 5.069072, 7.193341], [5.85295, 3.379756, 9.610046], [4.393433, 0.84293, 9.5809], [2.927238, 3.383377, 9.581989], [1.460243, 0.842468, 9.581989], [1.465709, 4.223488, 11.94533], [0.001922, 1.688134, 11.94533], [4.387775, 4.225676, 11.952276], [2.924851, 1.690816, 11.938933]]}}], "run_times": ["r²SCAN equation of state in the DFT code (1 atoms): 14 s on 16 vCPUs (Intel Xeon).", "vibrations with the learned potential PET-OMat (108 atoms): 63 s on 16 vCPUs (Intel Xeon).", "search for sites, and vibrations, with the learned potential PET-OMat (108 atoms): 78 s on 16 vCPUs (Intel Xeon).", "r²SCAN relaxation, 4 runs (24 to 108 atoms): 33 to 153 s each on 16 vCPUs (AMD EPYC, Intel Xeon).", "r²SCAN relaxation, 4 runs (24 atoms): 87 to 464 s each on 60 vCPUs (AMD EPYC).", "search for states of lower symmetry with the learned potential PET-OMat (24 atoms): 18 s on 16 vCPUs (AMD EPYC)."]}